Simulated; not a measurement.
{"formula": "Th3P4", "space_group": "I-43d", "property": "orbital make-up of the electronic states", "method": {"name": "r²SCAN, with Löwdin's projections of the states", "program": "our DFT code", "known_error": "In our tests on 61 crystals, our DFT code and VASP agreed within 0.05 eV on a centre and 1 point on a share nine times in ten, but another choice of orbitals often changes a share by 10 to 60% of itself, and typically moves a centre by 0.1 eV, or by 0.3 for an early metal's d and 0.7 for a metal's p."}, "notes": ["Our DFT code projects the states on free atoms' orbitals, made orthogonal by Löwdin's method, and our own script averages over energy, so counts and shares are approximate.", "A shell's centre is the mean energy of the middle 80% of its filled states, over all its element's atoms, and its marks are the means around their 10% and 90% points. Its count includes its share of the bonds, so a formally empty shell has one too.", "Energies are from the valence-band top, and states are counted down to −12 eV, or −17 for Th 6d and P 3p. A shell may have gaps between its marks, so its centre is a mean and needn't be a level. Weight in a distant band can pull a mark far out, and the centre too.", "The shares of the highest filled and the lowest empty state are means over any states that are degenerate with them. Those within 0.3 eV can differ, since a flatter band nearby can outweigh that state.", "In reality the 5f states of Th are much changed by spin–orbit coupling and by correlation, which are left out, so their figures are only a rough guide.", "The rest of the states lies in shells that aren't named, such as most elements' outer s, or in no orbital, as between the atoms. Most metals' empty p shells aren't projected on, so their neighbours' counts and shares take in part of that weight.", "The d shell of Th is wide enough to take in part of the neighbours' states, so its weight in the filled states can be too high.", "The f shell of Th is empty in the free atom, so its count is mixed in from other states, and its weight in the filled states depends much on the projection.", "r²SCAN puts the empty f levels of Th too low, so their share of the lowest empty states can be too high.", "These states are calculated without spin–orbit coupling, which would split Th 5f and Th 6d.", "The remaining notes are on the crystal's structure and ground state.", "With spin–orbit coupling a gap in r²SCAN is usually too narrow, so it needn't be nearer the real one than the gap without."], "values": {"filled_shells": {"Th 6d": {"electrons_per_atom": 2.5, "centre_eV": null, "lower_mark_eV": null, "upper_mark_eV": -0.8}, "Th 5f": {"electrons_per_atom": 0.6, "centre_eV": -1.45, "lower_mark_eV": -5.1, "upper_mark_eV": -0.2}, "P 3p": {"electrons_per_atom": 3.6, "centre_eV": -2.07, "lower_mark_eV": -3.8, "upper_mark_eV": -0.6}}, "shares_within_0.3_eV_of_the_valence_band_top_percent": {"P 3p": 63, "Th 5f": 20, "Th 6d": 14, "the rest": 4}, "shares_within_0.3_eV_of_the_conduction_band_bottom_percent": {"Th 6d": 64, "Th 5f": 22, "P 3p": 8, "the rest": 6}, "shares_of_the_highest_filled_state_percent": {"P 3p": 65, "Th 5f": 23, "Th 6d": 9, "the rest": 4}, "shares_of_the_lowest_empty_state_percent": {"Th 6d": 72, "Th 5f": 18, "P 3p": 5, "the rest": 6}}, "structure": {"cell": {"a": 8.674}, "sites": [["Th", "12a", 0.375, 0, 0.25], ["P", "16c", 0.078, 0.078, 0.078]], "relaxed_in": "r²SCAN", "starting_structure": "a measured one from the Crystallography Open Database"}, "ground_state": {"method": "r²SCAN", "program": "our DFT code", "energy_above_hull_meV_per_atom": 0, "magnetic_order": "none"}, "notes_on_the_results": {"notes": ["Part of Th 6d lies far down, among the s bands, which pull its lower mark down to −9.3 eV, and can pull its centre too, which comes out at −3.08 eV, so neither is given as a value.", "The remaining notes are on the crystal's structure and ground state.", "At its size, the gap in r²SCAN is typically 20 to 40% too narrow, by our tests, and can be under half the real one."]}, "run_times": {"this_property": ["Our DFT code, r²SCAN single point with density of states (14 atoms, 5×5×5 k-mesh, 9×9×9 k-mesh for the density of states): 21 s on 16 vCPUs (AMD EPYC)."]}}